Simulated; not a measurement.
{"formula": "Cs2Bi2SnS6", "space_group": "C2/m", "property": "refractive index and optical absorption", "method": {"name": "r²SCAN with spin–orbit coupling, by independent particles, with the shift that would give HSE06's gap without the coupling, and without excitons, local fields or phonons", "program": "dft", "known_error": "In our tests it missed 15 measured gaps of compounds of Tl, Pb or Bi by 0.4 eV on average, mostly too low, and eight refractive indices were 4% too high."}, "notes": ["Each transition is smeared by 0.1 eV, which limits how well an onset is placed.", "The remaining notes are on the crystal's structure and ground state.", "Without spin–orbit coupling, the gap in r²SCAN+rVV10 of a compound of Pb, Bi or Po can be far wider than the real one, as it is in PbTe and Bi₂Te₃.", "With spin–orbit coupling a gap in r²SCAN+rVV10 is usually too narrow, so it needn't be nearer the real one than the gap without."], "caution": "Some of these results are doubtful; see the notes after them.", "structure": {"cell": {"a": 6.925, "b": 11.907, "c": 8.588, "beta": 107.04}, "sites": [["Cs", "4g", 0, 0.1744, 0], ["Bi", "4h", 0, 0.3322, 0.5], ["Sn", "2c", 0, 0, 0.5], ["S", "4i", 0.2378, 0, 0.3189], ["S", "8j", 0.2212, 0.1529, 0.6839]], "relaxed_in": "r²SCAN+rVV10", "starting_structure": "a calculated one from the Alexandria database"}, "values": {"refractive_index_at_long_wavelengths": 2.67, "electronic_permittivity": 7.11, "refractive_index_at_589_nm": 3.19, "refractive_index_at_589_nm_by_polarisation": {"perpendicular to the ab plane": 2.78, "along a": 3.35, "along b": 3.39}, "birefringence_at_long_wavelengths": 0.285, "birefringence_at_589_nm": 0.613, "abbe_number": null, "onset_of_direct_absorption_at_1_per_μm_eV": 2.12, "onset_above_band_gap_eV": 0.36, "onset_of_direct_absorption_at_10_per_μm_eV": 2.61, "direct_absorption_at_589_nm_per_μm": 0.71, "efficiency_of_an_ideal_solar_cell_0.5_μm_thick_by_direct_absorption_percent": 17.0}, "ground_state": {"method": "r²SCAN+rVV10", "program": "dft", "energy_above_hull_meV_per_atom": 19, "magnetic_order": "none"}, "notes_on_the_results": {"notes": ["Every transition is moved up by 0.35 eV, which without the coupling would make the least direct gap 2.23 eV, as in HSE06. The coupling narrows r²SCAN's least direct gap by 0.47 eV, to 1.42 eV, which the shift makes 1.77 eV. The band gap is taken as 1.77 eV too, since the change in r²SCAN's would leave the one in HSE06 at 1.85 eV, above that direct gap.", "Direct absorption that is under 1 per μm, but can still matter in a thick piece, begins at the least direct gap of 1.77 eV. The absorption at 589 nm is rough: near that height above the edge, a sum on this k-mesh without the coupling is up to 70% off the converged absorption. The absorption that is given below without the coupling is the converged one.", "Some polarisation reaches 1 per μm at 2.10 eV, and at 2.20 eV all of them do, a spread of 0.10 eV. The first polarisation lies along b and the last perpendicular to the ab plane, 90° apart.", "Up to 9 eV, the mean ε₂, smoothed by 0.1 eV, has peaks of 7.0 at 3.0 eV, 9.0 at 3.7 eV and 9.9 at 4.9 eV.", "Light of 589 nm lies above the direct gap, so the index there is the real part of a complex one, which we haven't tested and which can change fast with the wavelength. The mean index rises by 0.3710 from 656 to 486 nm, for an Abbe number of 5.9, which doesn't count, since the crystal absorbs at or near those wavelengths.", "Sunlight (AM1.5G) offers 20.6 mA/cm² above the band gap of 1.77 eV, of which a film 500 nm thick on a mirror, with no reflection at its front, absorbs 12.7. With only the radiative loss of a perfect absorber with that gap, a film's efficiency would be 17.0%.", "Without the coupling, by the same functional and shift, absorption would reach 1 per μm at 2.33 eV, which is 0.30 eV above its band gap of 2.03 eV; the spread between polarisations would be 0.51 eV; the index at 589 nm would be 2.85; a film's efficiency would be 13.0%."]}, "run_times": {"this_property": ["r²SCAN single point, 2 runs (11 atoms): 15 s (30 k-points) and 30 s (135 k-points) on 4 vCPUs (Intel Xeon).", "r²SCAN single point with band energies (11 atoms, 30 k-points, bands at 78 k-points): 8 s on 16 vCPUs (Intel Xeon).", "r²SCAN single point with band energies, 2 runs (11 atoms, 30 k-points): 20 s (bands at 10 k-points) and 27 s (bands at 42 k-points) on 4 vCPUs (Intel Xeon).", "HSE06 single point with band energies (11 atoms, 30 k-points, bands at 8 k-points): 34 s on 16 vCPUs (Intel Xeon).", "r²SCAN+SOC single point with band energies (11 atoms, 30 k-points, with a search for the band edges over many further k-points): 38 s on 16 vCPUs (Intel Xeon).", "r²SCAN+SOC single point with independent-particle optics (11 atoms, 36 k-points, 972-point k-mesh for the optics, 218 bands): 9.8 min on 16 vCPUs (Intel Xeon).", "r²SCAN single point with independent-particle optics (11 atoms, 36 k-points, 972-point k-mesh for the optics, 109 bands): 75 s on 16 vCPUs (Intel Xeon).", "r²SCAN single point with independent-particle optics (11 atoms, 48 k-points, 109 bands, k·p interpolation between the k-points): 1.8 min on 4 vCPUs (Intel Xeon).", "Together these used 3.5 vCPU-hours."]}}